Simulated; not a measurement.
{"formula": "La4N2Se3", "space_group": "C2/c", "property": "point defect", "of": {"defect": "interstitial La"}, "method": {"name": "r²SCAN+rVV10 supercell at one k-point, searched from several starting structures in PBEsol, relaxed in VASP, given its energies by single points in our DFT code, corrected for its size, and set against HSE06's band edges", "program": "VASP 6.6.1 for the supercells' structures, with our DFT code for their energies, our DFT code for the band edges and the permittivity, and pydefect 0.10.1 for the correction", "known_error": "This sort of defect wasn't checked systematically, but donors' levels deeper than 0.1 eV were 0.4 eV from measured ones on average, and anion vacancies' 0.6 eV; formation energies were 0.5 eV off for Schottky and Frenkel pairs, nearly all in halides, and a like calculation of neutral oxygen vacancies was 0.8 eV off. All those tests but the oxygen vacancies' had VASP's energies for the supercells, and not our DFT code's. The cells weren't relaxed again in our DFT code, which would usually change the energies only slightly. A capture's relaxation and emission peak are more sensitive to that."}, "notes": ["Charges from +3 to −3 were calculated, in a supercell of 54 atoms whose images lie 10.3 Å apart. There, at one mean-value k-point, away from Γ, VASP relaxed 19 defect structures with PBEsol, and then, with r²SCAN+rVV10, the best at each charge that the defect held. A relaxation stops, often at its first step in the second functional, once it is predicted to gain under 4 meV more in the first or 8 meV in the second, and that gain is counted. One that runs out of steps may have up to 50 meV left. The size correction (after Kumagai and Oba) uses a static permittivity of 15 to 23 by axis.", "The remaining notes are on the crystal's structure and ground state.", "The gap in r²SCAN+rVV10 is typically 20 to 30% too narrow, by our tests."], "caution": "Some of these results are doubtful; see the notes after them.", "values": {"host_band_gap_eV": 2.39, "stable_charges": [3, 2, 0], "further_charges_may_be_stable": true, "transition_levels": [{"charges": "+3/+2", "above_valence_band_eV": 1.87, "below_conduction_band_eV": 0.52}, {"charges": "+2/0", "above_valence_band_eV": 2.27, "below_conduction_band_eV": 0.12}], "formation_energy_with_fermi_level_at_valence_band_top_eV": {"+3": -2.74, "+2": -0.87, "+1": 1.47, "0": 3.67, "-2": 8.92}, "formation_energy_with_fermi_level_in_mid_gap_eV": 0.84, "growth_for_these_energies": {"favours_the_defect": "most", "chemical_potentials_from_elements_at_0_K_eV": {"La": -0.64}, "in_equilibrium_with": ["solid LaSe from the Materials Project", "solid La₃N₂Se from OQMD"]}, "opposite_growth": {"chemical_potentials_from_elements_at_0_K_eV": {"La": -2.71}, "in_equilibrium_with": ["N₂ gas at 1000 K and 1 bar", "solid La₃NSe₃ (structure by analogy)"], "adds_to_formation_energy_eV": 2.07}, "unpaired_electrons": {"+3": 0, "+2": 1, "0": null}, "capture_of_a_carrier": {"charge_before": 2, "captures": "hole", "zero_phonon_line_eV": 1.87, "relaxation_energy_eV": 0.23, "mean_phonon_energy_meV": 37, "huang_rhys_factor": null, "classical_barrier_to_nonradiative_capture_eV": null, "emission_peak_if_radiative_eV": 1.64, "emission_width_at_300_K_eV": 0.28}}, "structure": {"cell": {"a": 13.347, "b": 10.342, "c": 6.57, "beta": 89.96}, "sites": [["La", "8f", 0.1255, 0.1816, 0.0295], ["La", "8f", 0.1647, 0.422, 0.5741], ["N", "8f", 0.2058, 0.3745, 0.9164], ["Se", "4e", 0, 0.4031, 0.25], ["Se", "8f", 0.1162, 0.1308, 0.5356]], "relaxed_in": "r²SCAN+rVV10", "starting_structure": "a calculated one from the Materials Project"}, "ground_state": {"method": "r²SCAN+rVV10", "program": "our DFT code", "energy_above_hull_meV_per_atom": 0, "magnetic_order": "none"}, "notes_on_the_results": {"notes": ["Aligned by the mean electrostatic potential, HSE06's valence-band top lies 0.33 eV below r²SCAN+rVV10's, and its conduction-band bottom 0.18 eV above r²SCAN+rVV10's, whose gap is 1.88 eV with the supercell's settings. Unless it is said below, a deep level stays put while those edges move, so its depth changes by that edge's shift.", "The formation energies and levels are from single points in our DFT code with r²SCAN+rVV10, at the same k-point, on the structures that VASP relaxed: the perfect cell's and the defect's at charges of +3, +2, +1, 0, −1, −2 and −3, and also as the trapped electron distorts it. The elements' energies are our DFT code's too, as the chemical potentials are. The structures, the spins, the orbitals that decide which states count and the relaxation that follows a capture are VASP's. So are r²SCAN's own gap and band edges above, and the energy by which the perfect crystal traps a carrier, which therefore compares only roughly with the energies here.", "The level (+2/0) takes more than one electron at once, but there the charge +1 lies 0.08 eV higher, so near that a negative U isn't shown. No negative state was found to be stable in the gap (though the crossing (0/−1) lies only 0.12 eV inside the conduction band).", "At a charge of +3, it has 2 N at 2.50 to 3.07 Å and 5 Se at 2.92 to 3.31 Å. At a charge of +2, with one unpaired electron and 73% of the atoms' spin on three La, it has 2 N at 2.56 to 3.06 Å, 5 Se at 2.90 to 3.28 Å and 1 La at 3.04 Å. At a charge of 0, with three unpaired electrons and 49% of the atoms' spin on two La, it has 4 Se at 2.79 to 2.98 Å and 3 La at 3.18 to 3.36 Å.", "From its element at 0 K, whatever else that would form, it costs 0.64 eV less.", "At a charge of +2 the defect can capture a hole from the valence-band top, which frees 1.87 eV. The atoms then move, by 1.8 amu^½ Å in mass-weighted distance, and give 0.23 eV to phonons, so the emission peaks at 1.64 eV. Of that relaxation, 0.13 eV is the correction for the cell's size, mostly for the ions' polarisation beyond it. The motion and its forces are only those within the cell. By the forces that set off that motion, the phonons' mean energy is 37 meV. That makes the band 0.22 eV wide at half its height in the cold, and 0.28 eV at 300 K. The classical barrier to capture and the Huang–Rhys factor are too sensitive to the small forces that were left on the initial structure to be given. Any error in HSE06's gap passes into these energies. Stiff modes rule the phonons' mean energy, so a Huang–Rhys factor made from it would be a lower bound. The hole is taken from its band's edge, though by this method it first traps itself in this crystal, by perhaps 0.17 eV, which would lower the zero-phonon line by as much. In our tests in GaN, this method's emission peaks were 0.15 to 0.9 eV too low.", "Where La has a partly filled d or f shell, its levels are less sure, since r²SCAN misplaces such a shell. The spin isn't settled, since with one unpaired electron the charge of 0 lies only about 0.04 eV higher than with three. Much of the conduction-band bottom lies on La, whose 4f levels r²SCAN+rVV10 misplaces, so the defect's levels are less sure than usual.", "These numbers aren't settled, and are only for information. With the Fermi level at the valence-band top, the formation energy came out at 6.17 eV at a charge of −1.", "With the Fermi level at the valence-band top, the formation energy is 12.08 eV at a charge of −3. By these runs that charge is never stable, and in a larger cell the defect may not keep it.", "N₂ is taken as no richer than at 1000 K and 1 bar, and all else is at 0 K. With the Fermi level less than 0.91 eV above the valence-band top its energy is below zero, so it would form until it had pushed the Fermi level back.", "At a charge of −2, where it isn't stable, the last carriers may be the band's own, which only so small a cell holds near the defect. The size correction reaches 1.6 eV, so the energy at a charge of +3 is less sure. Each charge's spin was chosen at a k-point that splits degenerate levels, and in PBEsol unless another came close there, so a higher one may be the true one. Only its likeliest places were calculated, so a lower one may have been missed. Only the nearest neighbours are listed, so longer bonds may be left out.", "Another form of this crystal is 2 meV per atom lower, so this one may be unstable to a distortion that this supercell can't hold."]}, "run_times": {"this_property": ["Our DFT code, r²SCAN single point (18 atoms, 24 k-points): 17 s on 4 vCPUs (AMD EPYC).", "Our DFT code, r²SCAN single point (18 atoms, 90 k-points): 15 s on 16 vCPUs (AMD EPYC).", "Our DFT code, r²SCAN single point with band energies, 3 runs (18 atoms, 24 k-points): from 12 s (bands at 63 k-points) to 19 s (bands at 66 k-points) on 16 vCPUs, summing to 46 s.", "Our DFT code, r²SCAN single point with band energies (18 atoms, 24 k-points, bands at 15 k-points): 21 s on 4 vCPUs (AMD EPYC).", "Our DFT code, HSE06 single point with band energies (18 atoms, 36 k-points, bands at 5 k-points): 4.5 min on 32 vCPUs (AMD EPYC).", "Our DFT code, r²SCAN single point with band energies (18 atoms, 50 k-points, bands at 4 k-points): 31 s on 4 vCPUs (AMD EPYC).", "Our DFT code, r²SCAN DFPT Γ-point phonons, permittivity and Born charges with their ground state (18 atoms, 32 k-points, further k-points of its own for the field's response): 83 s on 16 vCPUs (AMD EPYC).", "pydefect, finite-size charge corrections, 33 runs: 2 to 5 s each on 4 vCPUs (AMD EPYC), summing to 91 s.", "Our DFT code, r²SCAN+rVV10 single point, 9 runs (1 k-point): from 35 s (55 atoms, charged cell) to 2.1 min (55 atoms, spin-polarised, charged cell) on 4 vCPUs (Intel Xeon), summing to 12 min.", "Our DFT code, r²SCAN+rVV10 single point with band energies, 2 runs (18 atoms, 50 k-points): 67 s (bands at 4 k-points) and 71 s (bands at 13 k-points) on 4 vCPUs (Intel Xeon).", "Its runs, timed or not, include those on the perfect crystal, and any on an element, but not those behind its hull of competing phases."]}}